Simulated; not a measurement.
{"formula": "GdGa6", "space_group": "P4/nbm", "property": "orbital make-up of the electronic states", "method": {"name": "r²SCAN, with Löwdin's projections of the states", "program": "our DFT code", "known_error": "In our tests on 61 crystals, our DFT code and VASP agreed within 0.05 eV on a centre and 1 point on a share nine times in ten, but another choice of orbitals often changes a share by 10 to 60% of itself, and typically moves a centre by 0.1 eV, or by 0.3 for an early metal's d and 0.7 for a metal's p."}, "notes": ["Our DFT code projects the states on free atoms' orbitals, made orthogonal by Löwdin's method, and our own script averages over energy, so counts and shares are approximate.", "A shell's centre is the mean energy of the middle 80% of its filled states, over all its element's atoms, and its marks are the means around their 10% and 90% points. Its count includes its share of the bonds, so a formally empty shell has one too.", "r²SCAN puts Gd's filled 4f states about 3 eV too high, and its empty ones too low.", "Energies are from the Fermi level, and states are counted down to −12 eV, or −17 for Gd 5d, Ga 4s and Ga 4p. A shell may have gaps between its marks, so its centre is a mean and needn't be a level. Weight in a distant band can pull a mark far out, and the centre too.", "Densities of states are of both spins, and are converged to about 5%, except beside narrow peaks and in dips. Those at the Fermi level are averaged over about 0.1 eV, so beside a steep edge they take in its tail.", "The rest of the states lies in shells that aren't named, such as most elements' outer s, or in no orbital, as between the atoms. Most metals' empty p shells aren't projected on, so their neighbours' counts and shares take in part of that weight.", "The d shell of Gd is wide enough to take in part of the neighbours' states, so its weight in the filled states and at the Fermi level can be too high.", "These states are calculated without spin–orbit coupling, which would split Gd 4f.", "The remaining notes are on the crystal's structure and ground state.", "r²SCAN can choose the wrong magnetic order in a metal."], "values": {"filled_shells": {"Gd 5d": {"electrons_per_atom": 2.2, "centre_eV": -2.6, "lower_mark_eV": -7.5, "upper_mark_eV": -0.5}, "Gd 4f": {"electrons_per_atom": 7.0, "centre_eV": -5.75, "lower_mark_eV": -5.8, "upper_mark_eV": -5.7}, "Ga 4s": {"electrons_per_atom": 1.0, "centre_eV": -6.56, "lower_mark_eV": -10.3, "upper_mark_eV": -2.2}, "Ga 4p": {"electrons_per_atom": 2.0, "centre_eV": -3.85, "lower_mark_eV": -8.8, "upper_mark_eV": -1.0}}, "states_at_the_fermi_level_per_eV_per_atom": 0.14, "mean_states_per_eV_per_atom_in_ranges_from_the_fermi_level": {"−1.5 to 0 eV": 0.33, "−0.3 to 0 eV": 0.14, "0 to 0.3 eV": 0.14, "0 to 1.5 eV": 0.8}, "shares_at_the_fermi_level_percent": {"Ga 4p": 50, "Gd 5d": 26, "Ga 4s": 18, "Gd 4f": 4, "the rest": 3}, "states_at_the_fermi_level_per_eV_per_atom_of_its_element": {"Gd 5d": 0.25, "Gd 4f": 0.039, "Ga 4s": 0.028, "Ga 4p": 0.079}}, "structure": {"origin_choice": 2, "cell": {"a": 5.948, "c": 7.541}, "sites": [["Gd", "2c", 0.75, 0.25, 0], ["Ga", "4g", 0.25, 0.25, 0.1612], ["Ga", "8m", 0.0591, 0.9409, 0.3488]], "relaxed_in": "r²SCAN", "starting_structure": "a calculated one from the Materials Project"}, "ground_state": {"method": "r²SCAN", "program": "our DFT code", "energy_above_hull_meV_per_atom": 0, "magnetic_order": "antiferromagnetic"}, "notes_on_the_results": {"notes": ["Within 1.5 eV of the Fermi level the density of states, per eV and atom and averaged over about 0.1 eV, is highest (2.82) at +1.35 eV. Within 1.5 eV of the Fermi level it is lowest (0.13) at −0.05 eV."]}, "run_times": {"this_property": ["Our DFT code, r²SCAN single point with density of states (14 atoms, 180 k-points, 1,089-point k-mesh for the density of states, spin-polarised): 3.1 min on 16 vCPUs (AMD EPYC)."]}}